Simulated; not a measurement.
{"step": "Al(CH3CH(CH2)CH3)3* + ScCp2Cl* → Al(CH3CH(CH2)CH3)3Cl* + ScCp2*", "abbreviations": {"CH3CH(CH2)CH3": "isobutyl, C4H9", "Cp": "cyclopentadienyl, C5H5"}, "face": "Al₃Sc(111)", "about": "Part of a network of reactions for the thermal atomic layer deposition of Al3Sc on itself. The slab was cut from the crystal at rev-vdW-DF2's lattice (a = 4.094 Å), and is 7.3 Å thick, with its lowest 50% of atoms held and Al and Sc outermost. In rev-vdW-DF2 it had the lowest surface energy of 9 endings of 5 low-index faces that aren't polar, each in its smallest cell, at chemical potentials midway between those of the film's equilibria with its two neighbouring solids. In rev-vdW-DF2's tests of this slab with Cl, CO and an adatom, a finer k-mesh than the energies' moved an energy of adsorption by up to 0.03 eV (2.3%), a wider cell (where the site was the same) by 0.04 eV (2.8%), and more held layers by 0.11 eV (7.6%), where the percentages are of those energies' mean size.", "method": "Plane-wave PAW DFT in our DFT code. rev-vdW-DF2 made the structures and vibrations, from starts that learned potentials proposed, and r²SCAN+rVV10, optB88-vdW and RPBE are single points on those structures. optB88-vdW is close kin to rev-vdW-DF2, so their agreement shows little, and RPBE has no dispersion, so it binds large fragments too weakly. A star marks what is adsorbed. Each fragment is alone in its cell on a clean face, where a film that grows is crowded and rough. Energies are electronic, with no zero-point energy unless they say so. The slab is Al84Sc28, with its lowest 56 atoms held, in a cell of 2.03 nm² by 27.5 Å, with a dipole correction. Its k-mesh is 2×2 shifted for structures and 2×2 shifted for energies, which are extrapolated from a Gaussian smearing of 0.2 eV. Each energy had a search for lower electronic states. rev-vdW-DF2's also tested for a magnet, and the other methods have spin only where it found one. Wavenumbers are with the slab held still, so by the reduced mass the stretch of a bond to one of its atoms is too low, by up to about half where that atom is much the lighter. Reactants and products are each at their lowest found, and apart, from runs that aren't among those timed here. For a metal complex that any cycle doses, a whole silane, H2, O2, O3 and N2O, that is only among the forms in which it lands from the gas. Atoms count as bonded within 1.22 times the sum of their covalent radii plus 0.1 Å, and hollows of different stacking aren't told apart.", "search": "The learned potential PET-MAD began 18 scans and 40 guesses with the bonds half made, and refined the lowest, which it also tried at 24 other places. Another learned potential climbed from 32 copies of the lowest tops. DFT tried 2 of the lowest paths, and a lower one may exist. Moves between sites and conformers are taken to be faster than the step. One calculator jumped between all these structures, which is the likely cause of any warning on its trajectory's energy.", "known_errors": ["Against 15 barriers of small molecules on Ru, Rh, Ir and NiAl, derived from measurements (three are those of functionals that match molecular beams, one of them RPBE), the mean absolute error was 0.41 eV (46% of the mean size) in rev-vdW-DF2, 0.50 (55%) in r²SCAN+rVV10, 0.35 (39%) in optB88-vdW and 0.16 (18%) in RPBE. On average rev-vdW-DF2 put the 7 from the gas 0.56 eV (77%) too low, the 5 splittings on the surface 0.29 eV (31%) too low and the 3 recombinations 0.28 eV (22%) too high. In rev-vdW-DF2, 29 differences between them of over 0.2 eV (0.87 on average) were 58% off, and 86% had the right sign. So rev-vdW-DF2 missed our pass mark (0.2 eV and 25%, with differences under 50% off and 85% right in sign). RPBE met it. Trends between faces are barely tested. No measured case had a halogen, a precursor or a large ligand, or was on Mo or a silicide.", "In all 26 whole reactions that were checked against tabulated enthalpies (of metal halides, carbonyls and RuO₄), all four methods put the way from the gaseous precursor to the film too far uphill, by a mean 1.6 to 1.9 eV a molecule (47% to 57% of the mean size). Their spread doesn't show this error, and how it's shared among the steps is unknown.", "A random 162 steps were searched again on PET-MAD alone, about three times as hard and from another seed. In rev-vdW-DF2 its top was over 0.1 eV lower (about 14% of a typical barrier) in 24, and that much higher in 11. Only 10 of the lower ones were converged saddles that lead to the products, and those were at most 0.5 eV lower.", "As a test of the program alone, VASP made r²SCAN+rVV10 single points on the same structures for 1099 steps of smaller fragments without spin. Its barriers differed from our DFT code's by a mean 0.004 eV (0.6% of their mean size), and by at most 0.03."], "outcome": "On the lowest proposed path DFT couldn't converge this step's saddle, so the barrier is only an estimate, which may be too high or too low. The top is no stationary point: DFT relaxed it with its reacting coordinates held where PET-MAD's path was highest, and with springs on any other bond within the adsorbate that was about to part. ", "reaction_energy_eV": {"rev-vdW-DF2": 0.41, "r²SCAN+rVV10": 0.46, "optB88-vdW": 0.4, "RPBE": 0.61, "range": "0.21 eV, 45% of their mean size (0.06 eV without RPBE)", "signs": "agree"}, "in_rev-vdW-DF2": {"apart": {"Al(CH3CH(CH2)CH3)3*": "Al to 1 Al and 1 Sc; C to 1 Sc; H to 1 Sc", "ScCp2Cl*": "Cl to 1 Sc", "Al(CH3CH(CH2)CH3)3Cl*": "Cl to 1 Sc", "ScCp2*": "Sc to 3 Al and 1 Sc; C to 1 Sc (×5)"}, "at_the_top": {"bonds_to_the_slab_Å": {"Sc41–Al(s)": [3.2], "H55–Sc(s)": [2.24], "Cl62–Al(s)": [2.79], "Cl62–Sc(s)": [2.81]}, "own_bonds_Å": {"Al1–C2": 1.98, "C2–C5": 1.54, "C5–C7": 1.53, "C5–C11": 1.53, "Al1–C15": 1.98, "C15–C18": 1.54, "C18–C20": 1.53, "C18–C24": 1.53, "Al1–C28": 1.98, "C28–C31": 1.55, "C31–C33": 1.53, "C31–C37": 1.54, "Sc41–C42": 2.49, "Sc41–C44": 2.46, "C42–C44": 1.42, "Sc41–C46": 2.52, "C44–C46": 1.42, "Sc41–C48": 2.56, "C46–C48": 1.41, "Sc41–C50": 2.54, "C42–C50": 1.41, "C48–C50": 1.42, "Sc41–C52": 2.49, "Sc41–C54": 2.52, "C52–C54": 1.43, "Sc41–C56": 2.53, "C54–C56": 1.42, "Sc41–C58": 2.49, "C56–C58": 1.41, "Sc41–C60": 2.5, "C52–C60": 1.41, "C58–C60": 1.42, "Sc41–Cl62": 2.67}, "bader_charge_e": -0.56, "bader_charges_e": {"Al1": 2.22, "C2": -0.68, "C5": 0.08, "C7": -0.03, "C11": 0.02, "C15": -0.68, "C18": 0.09, "C20": 0.02, "C24": 0.02, "C28": -0.69, "C31": 0.09, "C33": 0.03, "C37": -0.01, "Sc41": 1.63, "C42": -0.13, "C44": -0.16, "C46": -0.13, "C48": -0.15, "C50": -0.15, "C52": -0.15, "C54": -0.22, "C56": -0.13, "C58": -0.15, "C60": -0.12, "Cl62": -0.79}, "work_function_eV": {"clean": 4.43, "with_it": 3.87}, "d_band_centre_of_the_bonded_atoms_when_clean_eV": 1.96, "largest_move_of_a_slab_atom_Å": 0.23}}, "notes": ["ScCp2Cl* is taken as it lands from the gas, with no full bond from its Sc to the slab. A form with one may be much lower, and may be the one in which it lands on another face."], "run_times": ["a search for a fragment's poses with the learned potential PET-MAD (152 atoms): 2,147 s on 16 vCPUs (Intel Xeon).", "a search for a step's saddles with the learned potential PET-MAD (174 atoms): 3,669 s on 16 vCPUs (AMD EPYC).", "rev-vdW-DF2 search for a saddle and its ends in our DFT code, with the learned potential PET-MAD choosing the steps (174 atoms): 3,730 s on 16 vCPUs (AMD EPYC).", "rev-vdW-DF2 relaxation of a slab in our DFT code (112 atoms): 53 s on 16 vCPUs (AMD EPYC).", "rev-vdW-DF2 single point on a slab in our DFT code, with a search for lower electronic states, 3 runs (112 to 174 atoms): 47 to 550 s each on 16 vCPUs (AMD EPYC).", "r²SCAN+rVV10 single point on a slab in our DFT code, with a search for lower electronic states, 2 runs (112 to 174 atoms): 143 to 153 s each on 16 vCPUs (AMD EPYC).", "optB88-vdW single point on a slab in our DFT code, with a search for lower electronic states, 2 runs (112 to 174 atoms): 37 to 71 s each on 16 vCPUs (AMD EPYC, Intel Xeon).", "RPBE single point on a slab in our DFT code, with a search for lower electronic states, 2 runs (112 to 174 atoms): 36 to 37 s each on 16 vCPUs (AMD EPYC).", "searches for saddles and their ends with a learned potential, and not DFT (174 atoms): 13 s on one shared H100.", "rev-vdW-DF2 force constants of an adsorbate by finite differences in our DFT code, 11 runs (174 atoms): 867 to 3,505 s each on 16 vCPUs (AMD EPYC, Intel Xeon)."]}